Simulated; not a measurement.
{"formula": "Ru2ZrIn", "space_group": "Fm-3m", "property": "optical response and colour of a metal", "method": {"name": "r²SCAN", "program": "dft", "known_error": "In our tests on 21 metals, its reflectance near 633 nm missed the measured one by 4 percentage points in the median, but by 19 to 28 in copper, TiN and AuAl₂, and in an earlier test by 38 in VN."}, "notes": ["The spectrum is that of independent particles, without local fields or spin–orbit coupling. The free electrons' damping isn't calculated, but taken as 0.1 eV. The transitions between bands are smeared by 0.1 eV, and their lifetimes, which would smooth peaks and dips, are left out.", "A reflectance is a flat surface's at normal incidence, and the colour is that of its mirror reflection in daylight. They and ε are means over polarisations. The film is free-standing and has that mean ε, and the sunlight is AM1.5G. The sphere is far smaller than the wavelength, and a value for a range is a mean over photon energy. The dip is the lowest clear local minimum from 390 to 750 nm, and its place is only rough.", "The lowest plasmon is taken as the first energy at which ε₁ rises through zero with an ε₂ under 2, or under 5 if that zero is sharp. The strongest peak of energy loss can lie far higher. Over 8 eV ε₁ often grazes zero, so the plasmon can be many eV wide, and another zero could have counted. Its energy hasn't been tested against measurement."], "values": {"unscreened_plasma_energy_of_free_electrons_eV": 4.27, "lowest_plasmon_eV": 13.83, "interband_onset_eV": null, "reflectance_percent": {"450 nm": 47, "550 nm": 45, "633 nm": 56, "650 nm": 55}, "permittivity_at_633_nm": {"ε1": 5.7, "ε2": 27}, "dip_in_reflectance": {"wavelength_nm": 510, "reflectance_percent": 38}, "interband_ε2": {"0.5 eV": 66, "0.75 eV": 12, "1 eV": 15, "1.25 eV": 12, "1.5 eV": 16, "2 eV": 26, "3 eV": 21, "5 eV": 10}, "colour_CIELAB": {"L*": 74, "a*": 12, "b*": 2, "C*": 12}, "sunlight_absorbed_by_an_opaque_piece_percent": 48, "daylight_through_a_10_nm_film_percent": 28, "absorption_of_a_small_sphere_in_water_um2_per_um3": {"400 to 700 nm": 9.5, "700 to 1350 nm": 5.8}, "mean_interband_ε2_from_800_to_2500_nm": 17}, "structure": {"cell": {"a": 6.45}, "sites": [["Ru", "8c", 0.25, 0.25, 0.25], ["Zr", "4a", 0, 0, 0], ["In", "4b", 0.5, 0.5, 0.5]], "relaxed_in": "r²SCAN", "starting_structure": "a calculated one from the Alexandria database"}, "ground_state": {"method": "r²SCAN", "program": "dft", "energy_above_hull_meV_per_atom": 24, "magnetic_order": "none"}, "notes_on_the_results": {"notes": ["The mean ε₁ first rises through zero at 1.11 eV, but with an ε₂ of 15 that is too damped to count as a plasmon. The lowest zero that is sharp, or has little loss, is the plasmon at 13.83 eV.", "Up to 8 eV, the mean ε₂ of the transitions between bands has local peaks of 28 at 1.9 eV, 31 at 3.3 eV and 24 at 4.2 eV. It is already over 1 at 0.3 eV, the lowest energy that is looked at, so no onset is given. A clear window, in which it stays under 1 just above the plasmon, is looked for only where the plasmon lies under 5 eV.", "Between 0.5 and 5 eV, a small sphere of it in water absorbs with its most prominent peak at 2.28 eV, where its cross-section for each volume is 15 μm² per μm³ and ε is 2.8 + 13i. By 5 eV that cross-section has risen further, to 50. The sphere's plasmon needs ε₁ near −3.5 and a small ε₂."]}, "run_times": {"this_property": ["r²SCAN single point with independent-particle optics (4 atoms, 1,024 k-points, 36 empty bands, k·p interpolation between the k-points): 87 s on 4 vCPUs (AMD EPYC)."]}}